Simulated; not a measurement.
{"formula": "LaNiSnSi", "space_group": "Cmcm", "property": "relaxed structure and formation energy", "method": {"name": "r²SCAN", "program": "dft", "known_error": "On alloys and other crystals with few anions or none in our tests, it missed measured formation enthalpies by 0.05 eV per atom and volumes by 1.5% on average. Its competing phases and elements may have used any of our builds. Put on one zero, their energies agreed within 0.13 meV per atom in nine of ten, but about one magnetic run in fifty ended in another state."}, "notes": ["A learned potential took the relaxation's first steps, and DFT finished it. No distortion of lower symmetry was looked for, except any that an order of spins or orbitals brings, so the crystal may be unstable against one.", "The values with spin–orbit coupling rest on a further run, with no atom moved. All the others leave it out.", "The hull is built from a list of measured and predicted phases of these elements, in the same method. Most of those were relaxed by a learned potential and then loosely by DFT, which in a few left the potential's cell as it was.", "In our tests the cohesive energies of 22 transition metals missed by 0.4 eV per atom on average, and a compound carries its elements' errors in proportion.", "The states at the Fermi level are averaged over about 0.1 eV.", "Our list of phases has no other structure of this formula, so none was compared.", "r²SCAN puts grey tin, the reference for Sn, about 0.1 eV per atom too far below white tin, the metal (against the real difference in Mehl et al., arXiv:2010.07168). So a metal's formation energy can be about 0.1 eV too high for each Sn atom, as our fit to measured intermetallics also finds, with a wide scatter. That changes its energy above the hull only where elemental Sn is a competing phase."], "values": {"formation_energy_eV_per_atom": -0.766, "energy_above_hull_meV_per_atom": 2, "cohesive_energy_eV_per_atom": 4.89, "band_gap_eV": 0.0, "states_at_fermi_level_per_eV_per_atom": 0.42, "unenhanced_sommerfeld_coefficient_mJ_per_K2_per_mol_of_atoms": 0.98, "density_g_per_cm3": 6.87, "volume_Å3_per_atom": 20.8, "magnetic_order": "none", "formation_energy_with_spin_orbit_eV_per_atom": -0.768, "band_gap_with_spin_orbit_eV": 0.0, "states_at_fermi_level_with_spin_orbit_per_eV_per_atom": 0.41, "dimensions_of_bonding": 3, "is_polar": false, "nearest_neighbours_Å": {"Ni–Si": 2.37, "Ni–Sn": 2.57, "La–Si": 3.13}, "neighbours": {"La": "4 Si (2 at 3.13 and 2 at 3.16 Å), 5 Ni (1 at 3.27 and 4 at 3.32 Å) and 6 Sn (4 at 3.32 and 2 at 3.73 Å)", "Ni": "4 Si (2 at 2.37 and 2 at 2.39 Å), 1 Sn at 2.57 Å and 5 La (1 at 3.27 and 4 at 3.32 Å)", "Sn": "1 Ni at 2.57 Å, 2 Sn at 2.80 Å and 6 La (4 at 3.32 and 2 at 3.73 Å)", "Si": "4 Ni (2 at 2.37 and 2 at 2.39 Å), 4 Si at 3.06 Å and 4 La (2 at 3.13 and 2 at 3.16 Å)"}, "shortest_distances_of_other_pairs_Å": {"Ni–Ni": 3.65}, "lowest_mixture_of_other_formulas": [{"formula": "LaNiSi2", "space_group": "Cmcm", "share_of_atoms": 0.364, "formation_energy_eV_per_atom": -0.832, "structure_is_from": "the Materials Project"}, {"formula": "La2NiSn4", "space_group": "Amm2", "share_of_atoms": 0.318, "formation_energy_eV_per_atom": -0.716, "structure_is_from": "the Materials Project"}, {"formula": "LaNi5Si3", "space_group": "Cmcm", "share_of_atoms": 0.204, "formation_energy_eV_per_atom": -0.698, "structure_is_from": "Alexandria"}, {"formula": "La2Sn3", "space_group": "P-1", "share_of_atoms": 0.114, "formation_energy_eV_per_atom": -0.837, "structure_is_from": "the Materials Project"}], "energy_above_that_mixture_meV_per_atom": 2}, "structure": {"cell": {"a": 4.301, "b": 17.785, "c": 4.35}, "sites": [["La", "4c", 0, 0.1216, 0.25], ["Ni", "4c", 0, 0.3057, 0.25], ["Sn", "4c", 0, 0.4505, 0.25], ["Si", "4c", 0, 0.7494, 0.25]], "relaxed_in": "r²SCAN", "before_relaxation": {"source": "a calculated one, made by putting other elements into a structure from the Materials Project or the Crystallography Open Database and relaxing it with the learned potential PET-OMat", "space_group": "Cmcm", "cell": {"a": 4.318, "b": 17.719, "c": 4.383}, "sites": [["La", "4c", 0, 0.1198, 0.25], ["Ni", "4c", 0, 0.3057, 0.25], ["Sn", "4c", 0, 0.4501, 0.25], ["Si", "4c", 0, 0.7496, 0.25]]}}, "notes_on_the_results": {"notes": ["The formation energy is relative to double hcp La, ferromagnetic fcc Ni, grey Sn and diamond Si.", "No lower state came from starting with parallel or opposed spins."]}, "run_times": {"relaxation_and_ground_state": ["The learned potential PET-OMat, first guess at the structure, which DFT may not use (8 atoms): 8 s on 4 vCPUs (Intel Xeon).", "r²SCAN single point, 9 runs (8 atoms): from 14 s (288 k-points, light settings) to 49 s (216 k-points, spin-polarised, light settings) on 4 vCPUs (Intel Xeon), summing to 3.6 min.", "r²SCAN single point, 4 runs (16 atoms, spin-polarised, light settings): from 8 s (108 k-points) to 26 s (144 k-points) on 16 vCPUs, summing to 69 s.", "r²SCAN relaxation (8 atoms, 280 k-points, 6 steps): 14 s on 16 vCPUs (Intel Xeon).", "r²SCAN single point with band energies (8 atoms, 270 k-points, bands at 238 k-points): 5 s on 16 vCPUs (AMD EPYC).", "r²SCAN single point with density of states (8 atoms, 189 k-points, 1,512-point k-mesh for the density of states): 11 s on 16 vCPUs (Intel Xeon).", "r²SCAN+SOC single point with density of states (8 atoms, 189 k-points, 1,512-point k-mesh for the density of states): 62 s on 16 vCPUs (Intel Xeon).", "Together these used 58 vCPU-minutes."]}}